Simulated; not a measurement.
{"formula": "RaPaO2N", "space_group": "P4/mmm", "property": "refractive index and optical absorption", "method": {"name": "r²SCAN by independent particles, moved to HSE06's gap, without excitons, local fields, phonons or spin–orbit coupling", "program": "dft", "known_error": "In our tests on 54 crystals with direct gaps over 1.2 eV, it missed the refractive index measured below the gap by 3% on average, while Abbe numbers were about a quarter too high, and absorption near the edge was often only half the measured."}, "notes": ["If p, d or f levels of Pa form a band edge, spin–orbit coupling mixes them, which can brighten a weak or forbidden transition, though not one that parity forbids, and can shrink the spread between polarisations. r²SCAN misplaces the f levels of Pa, so the transitions from or to them are unreliable.", "The onsets share the error of HSE06's gap. In our three tests on gaps that end in an empty f level, HSE06 without spin–orbit coupling lay 0 to 1.1 eV above the measured optical gap.", "The remaining notes are on the crystal's structure and ground state.", "Nearly all the compounds of Ra from which the hull is built are copies of like elements' compounds, so a missing competing phase is likelier than usual.", "Few compounds of Pa have been made, so a missing competing phase is likelier than usual.", "Where empty 5f levels set the gap, that in r²SCAN can be far narrower than a hybrid functional's, and we haven't tested it against measurement.", "With spin–orbit coupling a gap in r²SCAN is usually too narrow, so it needn't be nearer the real one than the gap without."], "caution": "Some of these results are doubtful; see the notes after them.", "structure": {"cell": {"a": 4.505, "c": 4.365}, "sites": [["Ra", "1a", 0, 0, 0], ["Pa", "1d", 0.5, 0.5, 0.5], ["O", "2e", 0, 0.5, 0.5], ["N", "1c", 0.5, 0.5, 0]], "relaxed_in": "r²SCAN", "starting_structure": "a guess, made by putting other elements into a known structure and scaling its cell"}, "values": {"refractive_index_at_long_wavelengths": 2.23, "electronic_permittivity": 4.97, "refractive_index_at_589_nm": 2.3, "refractive_index_at_589_nm_by_polarisation": {"across c": 2.19, "along c": 2.51}, "birefringence_at_long_wavelengths": 0.28, "birefringence_at_589_nm": 0.319, "abbe_number": 24, "onset_of_direct_absorption_at_1_per_μm_eV": 3.99, "onset_above_band_gap_eV": 0.66, "onset_of_direct_absorption_at_10_per_μm_eV": 4.57, "direct_absorption_at_589_nm_per_μm": 0, "efficiency_of_an_ideal_solar_cell_0.5_μm_thick_by_direct_absorption_percent": 0.1}, "ground_state": {"method": "r²SCAN", "program": "dft", "energy_above_hull_meV_per_atom": 0, "magnetic_order": "none"}, "notes_on_the_results": {"notes": ["Every transition is moved up by 1.15 eV, which makes the least direct gap 3.46 eV, as in HSE06. The band gap in HSE06 is 3.33 eV, and without phonons nothing is absorbed between the two.", "The transition across r²SCAN's least direct gap, at Γ, is forbidden or nearly so: its Kane energy 2|p|²/m is under 0.01 eV. The first transition at that point whose mean Kane energy is 1 eV or more lies 1.78 eV higher.", "Direct absorption that is under 1 per μm, but can still matter in a thick piece, begins at the least direct gap of 3.46 eV.", "Some polarisation reaches 1 per μm at 3.98 eV, and at 4.29 eV all of them do, a spread of 0.31 eV. By axis, it is first reached at 3.98 eV across c and 4.29 eV along c.", "Up to 10 eV, the mean ε₂, smoothed by 0.1 eV, has peaks of 4.6 at 5.1 eV, 8.1 at 6.5 eV and 7.0 at 8.6 eV.", "Spin–orbit coupling, which is left out, narrows the least direct gap by 0.31 eV, and may move the onsets by as much. A solar cell's efficiency could be far from this one."]}, "run_times": {"this_property": ["HSE06 single point with band energies (5 atoms, 108 k-points, bands at 3 k-points): 65 s on 16 vCPUs (Intel Xeon).", "r²SCAN single point with independent-particle optics, 2 runs (5 atoms, 180 k-points): 9 s (1 k-point for the optics, 26 empty bands) and 86 s (36 empty bands, k·p interpolation between the k-points) on 4 vCPUs (Intel Xeon).", "Together these used 24 vCPU-minutes."]}}